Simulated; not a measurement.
{"property": "formation energy and charge levels of a defect in a 2D semiconductor or insulator", "host": "monolayer GaS (GaSe type)", "formula": "GaS", "defect": "N on a site of S", "symbol": "N_S", "series": ["Atoms on a site of S, in monolayer GaS, with what is put in changing", "Monolayers with N on the site of an anion, with the host changing"], "method": "Plane-wave PAW DFT in our DFT code, on a free-standing monolayer that repeats only in its plane, with no symmetry and no vibrations. r²SCAN+rVV10 made 71 rough relaxations in a cell of 48 sites at one k-point, from different sites, remade bonds, random moves and net spins, and from the lowest neutral shapes among 120 relaxations in the learned potential PET-MAD and in another. r²SCAN+rVV10 relaxed the lowest few at each charge in the main cell of 144 sites at Γ, and HSE06, which has no dispersion here, relaxed the lowest few of those, and each charge's shape at the next. r²SCAN+rVV10 also tried HSE06's lowest. rev-vdW-DF2 relaxed only r²SCAN+rVV10's lowest, or failing that HSE06's. Each of these three functionals has its own lattice, which is held. Forces were brought under 0.025 eV/Å. The charges from −2 to +2 were tried. The screened hybrid is a single point on HSE06's structure. It is r²SCAN with a share of exact exchange that follows the sheet's calculated screening, from 15% at short range to 100% at long range. Spin–orbit coupling is only in the values that name it, which are single points with any moment along the normal. Each listed charge's lowest state in the main cell was tested by our DFT code's search for lower electronic states. A charged cell is corrected to a lone defect by our own form of the dielectric-slab correction (after Komsa and others, Phys. Rev. X 4, 031044), with r²SCAN+rVV10's static polarisabilities and the far atoms' potentials. The large cell has 256 sites.", "lab_check_and_known_error": "This kind missed its lab check for levels, sites and ionisation energies, and passed it for the type of doping. The levels were measured by tunnelling in Mo and W dichalcogenides on substrates, while these sheets are free, and are themselves uncertain by 0.1 to 0.35 eV. With spin–orbit shifts added, HSE06's one-electron levels missed 21 measured depths by 0.30 eV on average (14% of the gap, against a mark of 10%), mostly by being shallower, and ordered 87% of clearly different pairs rightly. Its charge transition levels missed 12 by 0.29 eV (15%), the screened hybrid's by 0.27 (14%), and both ordered only 55% rightly. HSE06 had the measured type of doping in 24 of 26 cases, and the site, shape or spin in 10 of 14, some of them measured on thicker crystals, and two hosts' ionisation energies missed by 3% on average. Before doubtful measurements were set aside those were 25 of 29, 10 of 15 and, for three hosts, 6%. No formation energy was checked against a measurement. In r²SCAN+rVV10, and mostly in Mo and W dichalcogenides, a cell about twice as large moved formation energies and levels by 0.02 eV on average (under 1% of the mean energy or gap), though a shallow carrier's can move by 0.2. In that functional VASP repeated 49 formation energies to 0.02 eV on average (0.7% of their mean size), and 99 levels to under 0.01 eV (0.3% of the gap). In 59 cases from across this kind, a search with three times the starts found an HSE06 state that was over 0.1 eV lower (4% of a typical gap) at 10 of 195 charges, by up to 0.85 eV, though at none in a Mo or W dichalcogenide.", "definitions": "A defect counts as named while its guests stay near their sites and no other atom leaves its own by most of a bond. Other defects of the same atoms, such as swaps, weren't searched in full. Charge transition levels are thermodynamic, between the lowest shapes and spins found at each charge, and include the weakly screened energy of charging a sheet in vacuum. Of the band gaps, only the screened hybrid's and G₀W₀'s have that energy too, so a level just beyond another method's edge (a negative depth) can be inside a free sheet's gap. The screened hybrid's depths can be a few tenths of an eV too large, as its gap is mostly wider than G₀W₀'s and lacks spin–orbit coupling. A substrate or a dielectric would narrow the gap, and make donors and acceptors shallower. A carrier spreads over the cell if its mean weight on the outer half of the atoms is over 60% of that on all. A charge that is only such a carrier isn't counted, and a method that doesn't hold a charge has no value for its levels. A defect that is positive at mid-gap acts as a donor, and one that is negative as an acceptor, while a neutral one may still be a deep trap. There two charges are given where a level lies within 0.1 eV, and a neutral defect's spread carrier counts as given up. The screening length is 2π times the in-plane polarisability. One-electron levels are Kohn–Sham eigenvalues above that method's valence band, aligned by the far atoms with no charge correction. They're among the ten bands on either side of the last filled one, less those that spread over the cell. Without spin or spin–orbit coupling each holds two electrons. HSE06's solid reservoirs have r²SCAN+rVV10's cells, which are scaled to its own minimum unless they hold layers, chains or molecules. In a limit that is rich in one of the host's elements, the monolayer sets the other's, and no further compound is considered. A method in which the monolayer is unstable against its elements has no such limits. Heights count from the bent sheet, and nearest atoms are in Å from the defect's middle, with z along the normal. Moments are Hirshfeld's. A small v is a vacancy.", "notes": ["In HSE06 the level to the charge +2 lies well inside the valence band, and isn't listed.", "At the charge -2, r²SCAN+rVV10 didn't hold a further electron at the defect."], "host_values": {"lattice_constants_Å": {"HSE06": [3.598], "r²SCAN+rVV10": [3.577], "rev-vdW-DF2": [3.61]}, "bonds_in_HSE06_Å": {"Ga–S": [2.33], "Ga–Ga": [2.46]}, "band_gap_eV": {"HSE06": 3.24, "screened hybrid": 4.29, "r²SCAN+rVV10": 2.81, "rev-vdW-DF2": 2.43, "r²SCAN+rVV10 with spin–orbit coupling": 2.8, "G₀W₀ from r²SCAN, on HSE06's structure": 4.25}, "valence_band_from_the_vacuum_eV": {"HSE06": -6.78, "screened hybrid": -7.34, "r²SCAN+rVV10": -6.49, "rev-vdW-DF2": -6.45, "r²SCAN+rVV10 with spin–orbit coupling": -6.49}, "static_screening_length_in_r²SCAN+rVV10_Å": 32.8, "carriers_trapped_by_the_perfect_sheet": {"about": "In the same cells and methods, the sheet with no defect was searched for a pair of holes or of electrons that traps itself, from joined atoms and broken bonds, and in HSE06 for a single carrier, from a few distortions. A positive depth means that they are lower trapped than in the band, and a negative one that the state is metastable. No barrier to trapping was calculated, and none of this was checked against a measurement.", "states": [{"carriers": "two electrons", "structure_in_HSE06": "Of the host's atoms, these have drawn together: Ga–Ga from 4.36 to 2.71 Å. Of the host's atoms, these have drawn apart: Ga–S from 2.33 to 3.26 Å and Ga–S from 2.33 to 3.27 Å.", "transition": "(0/-2)", "below_the_conduction_band_eV": {"HSE06": -0.64, "screened hybrid": -0.13, "r²SCAN+rVV10": -0.77}}, {"carriers": "a hole", "structure_in_HSE06": "No bond is made or broken. The largest moment is 0.12 μB, on Ga.", "transition": "(+1/0)", "above_the_valence_band_eV": {"HSE06": -0.27, "screened hybrid": 0.25}}, {"carriers": "two holes", "structure_in_HSE06": "Of the host's atoms, these have drawn apart: Ga–Ga from 2.46 to 4.32 Å.", "transition": "(+2/0)", "above_the_valence_band_eV": {"HSE06": -0.43, "screened hybrid": 0.01, "r²SCAN+rVV10": -0.83}}]}, "formation_energy_eV_per_formula_unit": {"HSE06": -1.55, "r²SCAN+rVV10": -1.46, "rev-vdW-DF2": -1.28}}, "formation_energy_when_neutral_eV": {"from N₂ gas and α-S": {"HSE06": 2.63, "r²SCAN+rVV10": 2.26, "rev-vdW-DF2": 2.21, "r²SCAN+rVV10 in the large cell": 2.26}, "on the two limits": "They are lower bounds, since a guest's own compounds with the host's elements may form first, which can raise them by several eV.", "Ga-rich, with N from N₂ gas": {"HSE06": 1.08, "r²SCAN+rVV10": 0.8, "rev-vdW-DF2": 0.93}, "S-rich, with N from N₂ gas": {"HSE06": 2.63, "r²SCAN+rVV10": 2.26, "rev-vdW-DF2": 2.21}}, "charge_with_the_Fermi_level_at_mid_gap": {"HSE06": "-1", "screened hybrid": "-1", "r²SCAN+rVV10": "-1", "rev-vdW-DF2": "-1"}, "charges_stable_within_the_gap": {"HSE06": [1, 0, -1], "screened hybrid": [1, 0, -1]}, "charge_transition_levels": [{"transition": "(+1/0)", "from_the_vacuum_eV": {"HSE06": -6.24, "screened hybrid": -6.45, "r²SCAN+rVV10": -6.54, "rev-vdW-DF2": -6.5, "r²SCAN+rVV10 with spin–orbit coupling": -6.53, "r²SCAN+rVV10 in the large cell": -6.55}, "above_the_valence_band_eV": {"HSE06": 0.53, "screened hybrid": 0.89, "r²SCAN+rVV10": -0.04, "rev-vdW-DF2": -0.06, "r²SCAN+rVV10 with spin–orbit coupling": -0.04, "r²SCAN+rVV10 in the large cell": -0.05}, "below_the_conduction_band_eV": {"HSE06": 2.7, "screened hybrid": 3.41, "r²SCAN+rVV10": 2.85, "rev-vdW-DF2": 2.49, "r²SCAN+rVV10 with spin–orbit coupling": 2.85, "r²SCAN+rVV10 in the large cell": 2.86}}, {"transition": "(0/-1)", "from_the_vacuum_eV": {"HSE06": -5.33, "screened hybrid": -5.34, "r²SCAN+rVV10": -5.27, "rev-vdW-DF2": -5.37, "r²SCAN+rVV10 with spin–orbit coupling": -5.27, "r²SCAN+rVV10 in the large cell": -5.26}, "above_the_valence_band_eV": {"HSE06": 1.44, "screened hybrid": 1.99, "r²SCAN+rVV10": 1.23, "rev-vdW-DF2": 1.08, "r²SCAN+rVV10 with spin–orbit coupling": 1.22, "r²SCAN+rVV10 in the large cell": 1.23}, "below_the_conduction_band_eV": {"HSE06": 1.8, "screened hybrid": 2.3, "r²SCAN+rVV10": 1.58, "rev-vdW-DF2": 1.35, "r²SCAN+rVV10 with spin–orbit coupling": 1.58, "r²SCAN+rVV10 in the large cell": 1.58}}], "agreement_of_the_methods": "HSE06, r²SCAN+rVV10 and rev-vdW-DF2 agree on the sign of the formation energy from the elements, and span 0.42 eV, or 16% of the largest. HSE06, screened hybrid, r²SCAN+rVV10 and rev-vdW-DF2 agree on its charge at mid-gap. From the vacuum, the 4 functionals' (+1/0) levels span 0.30 eV, or 9% of HSE06's gap. From the vacuum, the 4 functionals' (0/-1) levels span 0.10 eV, or 3% of HSE06's gap.", "states": [{"charge": 1, "method": "HSE06", "net_spin_μB": 0, "structure": "One N lies 0.58 Å inwards from a site of S, with 3 Ga at 1.79 and 1.92 (×2) Å. Of the host's atoms, these have drawn apart: Ga–Ga from 2.46 to 4.19 Å.", "Bader_charges_e": ["N -1.57"], "one_electron_levels_in_the_gap_eV": {"HSE06": ["2.75: empty, 61% on Ga, 34% on S, 5% on N", "2.95: empty, 56% on Ga, 42% on S", "3.17: empty, 56% on Ga, 42% on S"], "r²SCAN+rVV10 with spin–orbit coupling": ["2.03 (×2): empty", "2.51 (×2): empty"]}, "charge_correction_eV": 0.81, "nearest_atoms": ["N 0.00 0.00 1.65", "Ga -1.53 0.88 1.97", "Ga 1.61 0.93 1.17", "Ga 0.00 -1.86 1.17", "S 1.76 -3.04 2.22", "S 3.51 -0.01 2.22", "S 1.78 3.03 2.25", "S -1.73 -3.06 2.25", "S -1.74 3.11 2.28", "S -3.56 -0.04 2.28"], "next_states_found": [{"higher_by_eV": {"HSE06": 0.68}, "net_spin_μB": 0, "structure": "One N lies 0.66 Å inwards from a site of S, with 3 Ga at 1.91 Å."}]}, {"charge": 0, "method": "HSE06", "net_spin_μB": 1, "structure": "One N lies 0.62 Å inwards from a site of S, with 3 Ga at 1.94 Å.", "largest_moments_μB": ["N 0.56"], "Bader_charges_e": ["N -1.30"], "one_electron_levels_in_the_gap_eV": {"HSE06": ["0.02 (×2): up, filled, 64% on S, 35% on Ga", "0.07: up, filled, 59% on S, 35% on Ga, 6% on N", "0.05 (×2): down, filled, 62% on S, 37% on Ga", "1.40: down, empty, 47% on N, 28% on Ga, 25% on S"], "r²SCAN+rVV10 with spin–orbit coupling": ["0.03 (×4): filled", "0.12: filled", "0.86: empty"]}, "nearest_atoms": ["N 0.00 0.00 1.63", "Ga 0.00 -1.89 1.18", "Ga -1.63 0.94 1.18", "Ga 1.63 0.94 1.18", "S -1.76 3.04 2.24", "S 1.76 -3.04 2.24", "S 3.51 0.00 2.24", "S 1.76 3.04 2.24", "S -1.76 -3.04 2.24", "S -3.51 0.00 2.24", "Ga 0.00 -2.06 -1.31", "Ga -1.78 1.03 -1.31", "Ga 1.78 1.03 -1.31"]}, {"charge": -1, "method": "HSE06", "net_spin_μB": 0, "structure": "One N lies 0.46 Å inwards from a site of S, with 3 Ga at 1.89 Å. Around a taken site of S, Ga–Ga has closed from 3.60 to 3.12 Å (×3).", "Bader_charges_e": ["N -1.56"], "one_electron_levels_in_the_gap_eV": {"HSE06": ["0.16 (×2): filled, 60% on S, 38% on Ga", "0.78: filled, 35% on S, 34% on N, 31% on Ga"], "r²SCAN+rVV10 with spin–orbit coupling": ["0.15 (×4): filled", "0.84 (×2): filled"]}, "charge_correction_eV": 0.79, "nearest_atoms": ["N 0.00 0.00 1.81", "Ga -1.56 0.90 1.23", "Ga 0.00 -1.80 1.23", "Ga 1.56 0.90 1.22", "S -1.76 3.05 2.26", "S 1.76 -3.05 2.26", "S -1.76 -3.05 2.26", "S -3.52 -0.01 2.26", "S 3.52 0.00 2.26", "S 1.76 3.05 2.26"]}], "run_times": ["r²SCAN+rVV10 single point in our DFT code (48 atoms): 14 s on 4 vCPUs (AMD EPYC).", "r²SCAN+rVV10 rough relaxations of the search, up to eight in turn, in our DFT code, 17 runs (48 atoms): 36 to 1,491 s each on 4 vCPUs (AMD EPYC, Intel Xeon).", "relaxations with a learned potential, and not DFT (48 atoms): 9 s on one shared H100.", "relaxations with the learned potential PET-MAD, and not DFT (48 atoms): 82 s on 16 vCPUs (AMD EPYC).", "r²SCAN+rVV10 single point in our DFT code, 6 runs (144 atoms): 40 to 233 s each on 16 vCPUs (AMD EPYC, Intel Xeon).", "r²SCAN+rVV10 relaxation in our DFT code, 7 runs (144 atoms): 77 to 392 s each on 16 vCPUs (AMD EPYC, Intel Xeon).", "HSE06 single point in our DFT code (144 atoms): 17 s on one H200.", "HSE06 relaxation in our DFT code, 2 runs (144 atoms): 1,513 to 1,750 s each on 16 vCPUs (Intel Xeon).", "HSE06 relaxation in our DFT code, 2 runs (144 atoms): 16 to 20 s each on one H100.", "HSE06 relaxation in our DFT code, 5 runs (144 atoms): 16 to 32 s each on one H200.", "HSE06 search for a lower electronic state in our DFT code, 2 runs (144 atoms): 43 to 47 s each on one H100.", "r²SCAN+rVV10 search for a lower electronic state in our DFT code, 4 runs (144 atoms): 197 to 324 s each on 16 vCPUs (AMD EPYC, Intel Xeon).", "screened hybrid single point in our DFT code (144 atoms): 36 s on one H200.", "screened hybrid single point with a search for a lower electronic state in our DFT code (144 atoms): 3,849 s on 32 vCPUs (Intel Xeon).", "rev-vdW-DF2 single point in our DFT code (144 atoms): 67 s on 16 vCPUs (AMD EPYC).", "rev-vdW-DF2 relaxation with a search for a lower electronic state in our DFT code, 4 runs (144 atoms): 59 to 374 s each on 16 vCPUs (AMD EPYC, Intel Xeon).", "r²SCAN+rVV10 spin–orbit single point in our DFT code (144 atoms): 14 s on one H200.", "r²SCAN+rVV10 spin–orbit single point with a search for a lower electronic state in our DFT code (144 atoms): 559 s on 32 vCPUs (AMD EPYC).", "r²SCAN+rVV10 single point in our DFT code (256 atoms): 13 s on one H200.", "r²SCAN+rVV10 relaxation in our DFT code (256 atoms): 999 s on 32 vCPUs (Intel Xeon).", "HSE06 search for a lower electronic state in our DFT code, 2 runs (144 atoms): 48 to 54 s each on one H200.", "screened hybrid single point with a search for a lower electronic state in our DFT code, 3 runs (144 atoms): 57 to 122 s each on one H200.", "r²SCAN+rVV10 spin–orbit single point with a search for a lower electronic state in our DFT code, 3 runs (144 atoms): 13 to 37 s each on one H200.", "r²SCAN+rVV10 relaxation in our DFT code, 3 runs (256 atoms): 17 to 26 s each on one H200."]}